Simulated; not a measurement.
{"material": "amorphous SiO₂/largely crystalline HfO₂ with an oxide layer of 50% Pa and 50% Ta, at 3.6×10¹⁴ cations/cm²", "family": "thinner and thicker dipole layers between amorphous silica and largely crystalline hafnia", "design": {"dopant": "Ta", "codopant": "Pa", "share": 50, "cations": 4}, "added_cations_1e14_per_cm2": {"Pa": 1.81, "Ta": 1.81}, "method": "Learned potentials made this structure. NEP89 quenched the two films, and PET-MAD relaxed them, and then, with every mass set to 25 u, melted the middle of the stack at 5000 K, held it at 3200 K for 4.5 ps, cooled it to 1400 K in 9 ps and then to 100 K, and relaxed it. r²SCAN at 500 eV (PAW, Γ point, dipole correction) then relaxed it for up to 12 steps, towards 0.12 eV/Å. Atoms tagged 0 stayed where the potentials put them, and those tagged 2 moved as one body. The undoped stacks' and crystalline oxides' values were calculated beforehand in the DFT code, with the same PAW files. A threshold shift is the vacuum step of a blank, which is the same stack with a layer of HfO₂, less this stack's. The blank's layer has as many cations as this one. What HSE06 adds to the blank is taken from a blank with eight. No cell was tested for whether bonds still join the silica to the hafnia.", "check_against_measurements": "At this dose the method failed its check. With La, Al and Y, mean shifts from the blank were 0.165 V off, where predicting no shift gives 0.166, though the three came out in the measured order. From the stack with no layer, which wasn't the check's zero, they were 0.05 V off. The measured values were interpolated or scaled from other doses, and the other elements and quantities are unchecked at this one. No measured shift was compared for Pa. Measured with Ta alone, in other stacks: about +0.1 V from a cap of unknown dose (Sato et al., VLSI Symposium 2008).", "limits": "There is no silicon channel, gate metal or fixed charge, and the layer was put at the interface by hand. The potentials have no explicit long-range electrostatics. PET-MAD's energies favour large dipoles more than r²SCAN's do, so it probably exaggerates differences between layers. The slab's free faces can set its gap. The melt's height is fixed by an assumed volume for each oxide, which the added thickness mostly repeats.", "note": "This is one small glass. Its step scatters from glass to glass by 0.6 to 1.2 V, depending on the layer, so only the mean of many is a prediction. A state's shares are as the DFT code divides it among the atoms, and another division would give other shares.", "zero_of_the_shifts": "The blank only adds HfO₂ to HfO₂, which should shift nothing, yet its vacuum step lies 0.21 ± 0.05 V from that of the stack with no layer, for an unknown cause. So the zero of these shifts is unsure by about that much, and those from the blank were mostly more negative than the measured ones.", "threshold_shift_of_all_cells_V": {"mean": -0.216, "standard_error": 0.064, "cells": 125, "mean_from_the_stack_with_no_layer": -0.003}, "r2SCAN": {"vacuum_step_hafnia_less_silica_eV": -1.691, "slab_gap_eV": 3.017, "highest_filled_state_shares": {"O": 0.94, "Si": 0.0, "Hf": 0.04, "Ta": 0.0, "Pa": 0.01}, "lowest_empty_state_shares": {"O": 0.09, "Si": 0.0, "Hf": 0.0, "Ta": 0.0, "Pa": 0.9}, "threshold_shift_V": 1.366, "largest_force_left_eV_per_angstrom": 0.067, "dopants": {"Pa": {"effective_coordination_number": 4.99, "oxygen_bond_angstrom": 2.155, "share_of_its_oxygens_on_Si": 0.3, "share_of_its_oxygens_on_Hf": 0.6}, "Ta": {"effective_coordination_number": 5.1, "oxygen_bond_angstrom": 1.938, "share_of_its_oxygens_on_Si": 0.6, "share_of_its_oxygens_on_Hf": 0.2}}, "Si_O_Si_bridges": 40, "oxygens_on_one_Si": 16, "O_O_bonds": 0}, "structure_from_the_learned_potentials": {"cell_angstrom": [10.5, 10.5, 28.0], "elements": "O Si O O O O Si O O O Si O O O Si O O Si O Si O Si O O O Si O Si Si O Si Si O O O O Si O O O O O Si O O O O O Si Si Si Si O O O O O O O O Si O O Si Si Si O O Si O Si O Hf O O O Hf Hf Hf O O O Hf Hf O O O Hf Hf O O Hf O O O O Hf O O Hf Hf Hf O O O O O O Hf O Hf O O O O O Hf O Hf Hf O Hf O Hf O O O O O O Hf O Hf O O O O O Hf Hf O O O O O O O O O O Ta O Pa Pa O Ta O O", "tags": "10101111011001011011101010001011110111000010000100101010010000010110110022222221112212211212111112211222112221112121212121212121221122121211121111111111111111", "positions_angstrom": [[6.304, 3.114, 13.31], [9.276, 6.598, 8.717], [1.021, 10.175, 9.609], [2.996, 5.014, 5.0], [7.462, 2.46, 10.98], [2.909, 6.579, 14.869], [1.514, 6.416, 14.111], [8.014, 8.59, 11.919], [1.563, 6.036, 6.731], [8.625, 6.277, 10.136], [0.004, 0.325, 10.707], [9.256, 2.443, 7.285], [2.486, 1.594, 8.725], [7.964, 4.757, 12.196], [8.118, 1.306, 7.174], [8.969, 0.358, 10.24], [1.706, 5.684, 12.682], [5.619, 5.34, 8.271], [2.955, 0.305, 11.205], [2.55, 0.22, 9.626], [7.159, 3.181, 16.379], [3.418, 9.474, 7.254], [4.3, 5.234, 12.112], [8.483, 7.932, 8.199], [0.015, 9.802, 11.959], [4.455, 5.193, 5.703], [5.246, 6.572, 5.341], [1.819, 4.564, 6.068], [3.404, 0.501, 12.736], [4.248, 5.209, 7.361], [4.899, 2.734, 13.987], [0.778, 3.407, 10.21], [9.801, 6.666, 12.37], [10.193, 4.374, 10.923], [0.328, 7.123, 8.664], [8.497, 8.027, 14.512], [7.932, 4.41, 17.106], [2.215, 3.996, 10.717], [0.644, 3.569, 8.572], [4.739, 2.2, 7.417], [10.146, 8.079, 6.29], [4.772, 8.794, 6.679], [9.173, 5.505, 11.44], [6.522, 4.073, 7.752], [7.016, 1.912, 6.14], [3.622, 9.763, 8.857], [6.17, 6.789, 7.799], [6.371, 0.079, 10.717], [5.922, 2.996, 6.661], [5.887, 7.631, 6.426], [7.547, 1.087, 10.148], [8.675, 8.676, 6.773], [4.0, 1.992, 12.851], [8.685, 10.321, 6.822], [0.508, 1.902, 10.797], [0.257, 4.085, 5.965], [2.465, 3.141, 6.589], [5.467, 7.742, 11.531], [2.119, 8.528, 7.108], [7.323, 1.287, 8.588], [10.026, 3.853, 7.418], [3.101, 0.407, 6.521], [5.366, 3.873, 5.401], [4.762, 6.389, 11.004], [0.922, 7.451, 7.17], [7.63, 3.194, 12.421], [3.169, 6.561, 10.526], [9.201, 5.213, 7.818], [2.746, 5.299, 11.529], [5.528, 5.501, 9.861], [3.167, 1.871, 7.269], [7.318, 8.254, 5.936], [9.672, 2.306, 21.47], [8.317, 9.31, 22.931], [3.066, 5.806, 22.94], [8.316, 5.806, 22.932], [9.685, 5.805, 21.463], [7.015, 4.053, 22.569], [9.684, 9.307, 21.462], [0.034, 7.864, 16.847], [4.128, 3.926, 14.657], [4.079, 0.739, 17.185], [1.77, 7.556, 22.57], [7.022, 7.556, 22.562], [7.016, 4.889, 18.368], [8.258, 0.57, 20.98], [5.867, 2.308, 22.998], [3.011, 4.035, 18.836], [0.31, 7.969, 18.793], [3.008, 4.048, 20.989], [8.449, 5.833, 16.436], [1.762, 0.558, 22.577], [6.074, 6.177, 15.083], [4.304, 9.352, 19.361], [4.605, 9.926, 13.145], [9.892, 10.127, 14.354], [4.372, 10.187, 15.39], [0.614, 2.306, 23.0], [5.537, 4.054, 21.185], [7.549, 6.619, 19.171], [0.122, 5.627, 16.931], [4.432, 5.806, 21.468], [0.289, 4.054, 21.187], [5.877, 5.811, 22.99], [10.147, 1.961, 15.756], [7.156, 0.026, 13.491], [3.021, 7.558, 20.986], [5.536, 0.56, 21.186], [4.42, 2.308, 21.477], [2.849, 9.093, 16.18], [5.384, 2.322, 17.373], [7.321, 7.96, 17.898], [5.878, 9.305, 22.992], [1.272, 0.532, 17.312], [5.547, 7.558, 21.174], [1.839, 2.264, 19.067], [7.015, 0.559, 22.569], [5.273, 1.617, 15.2], [4.432, 9.308, 21.47], [0.355, 2.39, 17.649], [3.058, 2.309, 22.958], [3.466, 7.572, 18.728], [8.259, 4.047, 20.981], [7.155, 7.567, 15.88], [0.625, 5.81, 22.994], [4.318, 4.088, 17.285], [3.066, 9.309, 22.942], [4.284, 2.398, 19.243], [0.288, 0.56, 21.186], [3.007, 0.57, 20.991], [4.361, 5.603, 15.762], [6.627, 1.368, 18.514], [1.764, 4.053, 22.576], [8.309, 2.308, 22.949], [4.508, 7.039, 17.198], [0.299, 7.557, 21.177], [4.117, 5.759, 19.451], [8.272, 7.558, 20.976], [8.291, 0.452, 18.78], [2.873, 0.457, 18.821], [9.45, 9.312, 19.392], [0.624, 9.304, 22.993], [9.466, 3.961, 17.486], [1.88, 9.112, 18.94], [1.667, 6.439, 18.389], [8.777, 2.44, 13.289], [9.517, 6.258, 19.15], [9.564, 1.903, 19.142], [1.478, 4.104, 17.378], [0.885, 7.955, 13.97], [6.36, 9.424, 12.168], [0.507, 5.564, 15.044], [8.388, 1.216, 14.981], [0.998, 9.689, 15.592], [8.502, 0.123, 16.803], [9.577, 8.44, 13.031], [2.497, 0.235, 14.084], [5.927, 9.123, 15.602]]}, "structure_after_r2SCAN": {"cell_angstrom": [10.5, 10.5, 28.0], "elements": "O Si O O O O Si O O O Si O O O Si O O Si O Si O Si O O O Si O Si Si O Si Si O O O O Si O O O O O Si O O O O O Si Si Si Si O O O O O O O O Si O O Si Si Si O O Si O Si O Hf O O O Hf Hf Hf O O O Hf Hf O O O Hf Hf O O Hf O O O O Hf O O Hf Hf Hf O O O O O O Hf O Hf O O O O O Hf O Hf Hf O Hf O Hf O O O O O O Hf O Hf O O O O O Hf Hf O O O O O O O O O O Ta O Pa Pa O Ta O O", "tags": "10101111011001011011101010001011110111000010000100101010010000010110110022222221112212211212111112211222112221112121212121212121221122121211121111111111111111", "positions_angstrom": [[6.393, 2.978, 13.335], [9.276, 6.598, 8.717], [1.02, 10.147, 9.574], [2.996, 5.014, 5.0], [7.483, 2.403, 10.973], [3.018, 6.459, 14.764], [1.585, 6.306, 14.078], [8.118, 8.536, 11.782], [1.563, 6.036, 6.731], [8.622, 6.235, 10.126], [0.015, 0.294, 10.681], [9.256, 2.443, 7.285], [2.486, 1.594, 8.725], [7.997, 4.699, 12.196], [8.118, 1.306, 7.174], [8.982, 0.317, 10.213], [1.735, 5.55, 12.664], [5.619, 5.34, 8.271], [2.937, 0.248, 11.196], [2.543, 0.209, 9.613], [7.206, 3.006, 16.311], [3.418, 9.474, 7.254], [4.347, 5.088, 12.107], [8.483, 7.932, 8.199], [0.045, 9.791, 11.948], [4.455, 5.193, 5.703], [5.246, 6.572, 5.341], [1.819, 4.564, 6.068], [3.465, 0.374, 12.706], [4.248, 5.209, 7.361], [4.977, 2.567, 13.972], [0.799, 3.368, 10.194], [9.877, 6.6, 12.313], [10.209, 4.32, 10.909], [0.328, 7.123, 8.664], [8.468, 7.844, 14.365], [7.962, 4.249, 17.037], [2.253, 3.923, 10.68], [0.644, 3.569, 8.572], [4.739, 2.2, 7.417], [10.146, 8.079, 6.29], [4.772, 8.794, 6.679], [9.192, 5.452, 11.412], [6.522, 4.073, 7.752], [7.016, 1.912, 6.14], [3.622, 9.763, 8.857], [6.17, 6.789, 7.799], [6.396, 0.002, 10.702], [5.922, 2.996, 6.661], [5.887, 7.631, 6.426], [7.555, 1.033, 10.137], [8.675, 8.676, 6.773], [4.083, 1.854, 12.821], [8.685, 10.321, 6.822], [0.518, 1.864, 10.777], [0.257, 4.085, 5.965], [2.465, 3.141, 6.589], [5.562, 7.599, 11.605], [2.119, 8.528, 7.108], [7.323, 1.287, 8.588], [10.026, 3.853, 7.418], [3.101, 0.407, 6.521], [5.366, 3.873, 5.401], [4.817, 6.282, 11.049], [0.922, 7.451, 7.17], [7.693, 3.128, 12.409], [3.231, 6.501, 10.582], [9.201, 5.213, 7.818], [2.797, 5.198, 11.522], [5.566, 5.454, 9.862], [3.167, 1.871, 7.269], [7.318, 8.254, 5.936], [9.636, 2.097, 21.408], [8.281, 9.101, 22.869], [3.03, 5.597, 22.878], [8.28, 5.597, 22.87], [9.648, 5.596, 21.401], [6.979, 3.844, 22.508], [9.648, 9.098, 21.4], [0.038, 7.762, 16.776], [4.177, 3.731, 14.654], [4.142, 0.545, 17.128], [1.734, 7.347, 22.508], [6.985, 7.348, 22.5], [7.03, 4.746, 18.276], [8.222, 0.361, 20.918], [5.831, 2.099, 22.936], [3.026, 3.818, 18.781], [0.283, 7.829, 18.724], [2.972, 3.84, 20.927], [8.496, 5.656, 16.348], [1.726, 0.349, 22.516], [6.113, 5.941, 15.048], [4.291, 9.145, 19.296], [4.678, 9.81, 13.082], [9.904, 9.939, 14.382], [4.42, 10.002, 15.333], [0.578, 2.097, 22.938], [5.501, 3.845, 21.124], [7.534, 6.479, 19.087], [0.142, 5.465, 16.919], [4.396, 5.598, 21.406], [0.252, 3.845, 21.125], [5.84, 5.602, 22.928], [10.199, 1.818, 15.671], [7.267, -0.097, 13.438], [2.985, 7.349, 20.924], [5.5, 0.351, 21.124], [4.384, 2.099, 21.415], [2.89, 8.917, 16.146], [5.411, 2.145, 17.322], [7.357, 7.805, 17.795], [5.842, 9.096, 22.93], [1.32, 0.382, 17.23], [5.511, 7.349, 21.112], [1.831, 2.059, 19.019], [6.979, 0.35, 22.507], [5.36, 1.426, 15.154], [4.396, 9.099, 21.408], [0.368, 2.208, 17.599], [3.022, 2.1, 22.896], [3.432, 7.375, 18.667], [8.223, 3.838, 20.919], [7.199, 7.36, 15.779], [0.589, 5.601, 22.932], [4.341, 3.895, 17.253], [3.03, 9.1, 22.88], [4.27, 2.179, 19.182], [0.252, 0.352, 21.125], [2.971, 0.361, 20.929], [4.389, 5.429, 15.728], [6.631, 1.244, 18.516], [1.727, 3.844, 22.514], [8.272, 2.099, 22.887], [4.526, 6.844, 17.171], [0.263, 7.348, 21.115], [4.068, 5.56, 19.393], [8.236, 7.35, 20.914], [8.276, 0.289, 18.726], [2.892, 0.271, 18.748], [9.397, 9.127, 19.328], [0.588, 9.095, 22.931], [9.48, 3.784, 17.441], [1.855, 8.957, 18.887], [1.638, 6.306, 18.292], [8.856, 2.367, 13.252], [9.504, 6.102, 19.05], [9.571, 1.706, 19.088], [1.483, 3.929, 17.362], [0.943, 7.846, 13.935], [6.447, 9.307, 12.125], [0.61, 5.467, 15.053], [8.426, 1.141, 14.922], [1.058, 9.519, 15.553], [8.498, 0.067, 16.745], [9.616, 8.369, 12.968], [2.577, 0.07, 14.065], [5.944, 8.889, 15.48]]}, "run_times": ["melt and quench of 2 cells with the learned potential PET-MAD, 64 runs (158 atoms): 1,996 to 6,061 s each on 4 vCPUs (AMD EPYC, Intel Xeon).", "r²SCAN relaxation, 128 runs (158 atoms): 222 to 3,724 s each on 16 vCPUs (AMD EPYC, Intel Xeon).", "HSE06 single point, 4 runs (158 atoms): 370 to 707 s each on 16 vCPUs (AMD EPYC, Intel Xeon)."]}